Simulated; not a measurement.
{"formula": "Zr3Rh2Ga4", "space_group": "P-6", "property": "optical response and colour of a metal", "method": {"name": "r²SCAN", "program": "dft", "known_error": "In our tests on 21 metals, its reflectance near 633 nm missed the measured one by 4 percentage points in the median, but by 19 to 28 in copper, TiN and AuAl₂, and in an earlier test by 38 in VN."}, "notes": ["The spectrum is that of independent particles, without local fields or spin–orbit coupling. The free electrons' damping isn't calculated, but taken as 0.1 eV. The transitions between bands are smeared by 0.1 eV, and their lifetimes, which would smooth peaks and dips, are left out.", "A reflectance is a flat surface's at normal incidence, and the colour is that of its mirror reflection in daylight. They and ε are means over polarisations. The film is free-standing and has that mean ε, and the sunlight is AM1.5G. The sphere is far smaller than the wavelength, and a value for a range is a mean over photon energy. The dip is the lowest clear local minimum from 390 to 750 nm, and its place is only rough.", "The lowest plasmon is taken as the first energy at which ε₁ rises through zero with an ε₂ under 2, or under 5 if that zero is sharp. The strongest peak of energy loss can lie far higher. Over 8 eV ε₁ often grazes zero, so the plasmon can be many eV wide, and another zero could have counted. Its energy hasn't been tested against measurement."], "values": {"unscreened_plasma_energy_of_free_electrons_eV": 2.75, "least_unscreened_plasma_energy_over_polarisations_eV": 1.91, "polarisation_of_plasmon_and_onset": "along c", "lowest_plasmon_eV": 15.64, "interband_onset_eV": null, "reflectance_percent": {"450 nm": 49, "550 nm": 55, "633 nm": 57, "650 nm": 57}, "permittivity_at_633_nm": {"ε1": 2.7, "ε2": 28}, "dip_in_reflectance": {"wavelength_nm": 390, "reflectance_percent": 47}, "interband_ε2": {"0.5 eV": 37, "0.75 eV": 36, "1 eV": 33, "1.25 eV": 36, "1.5 eV": 31, "2 eV": 27, "3 eV": 16, "5 eV": 10}, "colour_CIELAB": {"L*": 79, "a*": 0, "b*": 6, "C*": 6}, "sunlight_absorbed_by_an_opaque_piece_percent": 44, "daylight_through_a_10_nm_film_percent": 19, "width_of_hyperbolic_range_eV": 0.0, "absorption_of_a_small_sphere_in_water_um2_per_um3": {"400 to 700 nm": 13, "700 to 1350 nm": 3.6}, "mean_interband_ε2_from_800_to_2500_nm": 35}, "structure": {"cell": {"a": 6.818, "c": 3.844}, "sites": [["Zr", "3j", 0.008, 0.4114, 0], ["Rh", "1a", 0, 0, 0], ["Rh", "1d", "1/3", "2/3", 0.5], ["Ga", "1f", "2/3", "1/3", 0.5], ["Ga", "3k", 0.0054, 0.7515, 0.5]], "relaxed_in": "r²SCAN", "starting_structure": "a guess, made by putting other elements into another crystal's structure, and relaxing or resizing it with learned potentials"}, "ground_state": {"method": "r²SCAN", "program": "dft", "energy_above_hull_meV_per_atom": 0, "magnetic_order": "none"}, "notes_on_the_results": {"notes": ["The free electrons' plasma energy is 2.75 eV (1.9 across c and 3.9 along c). The plasmon is given for light polarised along c, where the crystal conducts best. That polarisation's ε₁ first rises through zero at 0.52 eV, but with an ε₂ of 45 that is too damped to count as a plasmon. The lowest zero that is sharp, or has little loss, is the plasmon at 15.64 eV.", "Up to 8 eV, the mean ε₂ of the transitions between bands has local peaks of 44 at 0.6 eV and 36 at 1.2 eV. For light polarised along c, the ε₂ of the transitions between bands is already over 1 at 0.3 eV, the lowest energy that is looked at, so no onset is given. A clear window, in which it stays under 1 just above the plasmon, is looked for only where the plasmon lies under 5 eV.", "At 633 nm, depending on the polarisation, it reflects 60% across c and 50% along c, a contrast of 10 points.", "The absorption of a small sphere of it in water has no strong, clear peak between 0.5 and 5 eV, but rises to 52 μm² per μm³ by 5 eV. The sphere's plasmon needs ε₁ near −3.5 and a small ε₂.", "From 1.22 eV to 1.85 eV, ε₁ is negative for one polarisation and positive for another, and that is the widest of several such stretches. But to count as hyperbolic it has to be larger in size than ε₂ in both, and no such range is 0.05 eV wide. Within that stretch it comes nearest at 1.44 eV, where ε is 16 + 35i across c and −6.7 + 31i along c."]}, "run_times": {"this_property": ["r²SCAN single point with independent-particle optics (9 atoms, 539 k-points, 134 bands, k·p interpolation between the k-points): 96 s on 4 vCPUs (AMD EPYC)."]}}